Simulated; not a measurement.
{"series": "Hf0.5Zr0.5O2 with n Sr on cation sites and n W on cation sites, in a cell of 32 formula units, stress-free", "what_changes": "the number n", "about": "These values are gathered from the members' own records, and the series may have further members that aren't given here. A pair of members is compared in the methods that have both. The methods disagree on it if two put it in opposite orders, each by more than any stated margin, and it's otherwise too close to tell if one is within that margin. Signs are counted likewise. A percentage is null where the mean size is within the margin. Agreement between methods doesn't show that they're right.", "quantities": [{"quantity": "the monoclinic (P2₁/c) phase's energy over the polar phase's, in meV per formula unit", "methods_and_checks": ["DFT, from structures that the learned potential PET-MAD proposed. Each semilocal functional has its own relaxations, and any other method is a single point on those of r²SCAN+rVV10. The nearest checks against measurements follow, for r²SCAN+rVV10. The tetragonal phase's energy over the monoclinic's at 0 K, against the heats of that change in hot HfO2 and ZrO2: 28% too high on 2 values (mark 30%); the change is 98% off. This missed our marks. Whether the dopants with which one lab found a high remanent polarisation (Y, La, Sr, Ba, Nd, Sm and Er) favour polar over monoclinic HfO2, at 6.25%, more than those with a low one (Al, Ga, In, Mg, Co and Ni): 42 of 42 pairs go the right way. This met our marks. The order within either group wasn't tested. Which way HfO2's phases move with more Y, Sr, Ba, Mg or Ce, against experiment: 5 of 6 go the right way. This met our marks. The wrong one is Mg's."], "members": [{"member": "n = 0 (Hf16Zr16O64)", "r²SCAN+rVV10": -38.9, "r²SCAN": -55.7, "PBEsol": -56.4, "LDA": -44.2, "HSE06": -65.6}, {"member": "n = 1 (Hf15Zr15SrWO64)", "r²SCAN+rVV10": -29.2, "r²SCAN": -43.9, "PBEsol": -46.4, "LDA": -35.5, "HSE06": -52.4}, {"member": "n = 2 (Hf14Zr14Sr2W2O64)", "r²SCAN+rVV10": -19.3, "r²SCAN": -35.1, "PBEsol": -37.1, "LDA": -25.0, "HSE06": -44.2}], "agreement": {"margin": 2.0, "all methods": {"on_each_member's_sign": {"agree": 3, "disagree": 0}, "on_each_pair's_order": {"agree": 3, "disagree": 0}}, "r²SCAN against r²SCAN+rVV10": {"on_each_member's_sign": {"agree": 3, "disagree": 0}, "on_each_pair's_order": {"agree": 3, "disagree": 0}, "mean_difference": -15.8, "mean_absolute_difference_as_percent_of_the_mean_size": 54.1, "mean_absolute_difference_in_changes_between_members_as_percent_of_their_mean_size": 10.7}, "PBEsol against r²SCAN+rVV10": {"on_each_member's_sign": {"agree": 3, "disagree": 0}, "on_each_pair's_order": {"agree": 3, "disagree": 0}, "mean_difference": -17.5, "mean_absolute_difference_as_percent_of_the_mean_size": 60.1, "mean_absolute_difference_in_changes_between_members_as_percent_of_their_mean_size": 3.1}, "LDA against r²SCAN+rVV10": {"on_each_member's_sign": {"agree": 3, "disagree": 0}, "on_each_pair's_order": {"agree": 3, "disagree": 0}, "mean_difference": -5.77, "mean_absolute_difference_as_percent_of_the_mean_size": 19.8, "mean_absolute_difference_in_changes_between_members_as_percent_of_their_mean_size": 5.1}, "HSE06 against r²SCAN+rVV10": {"on_each_member's_sign": {"agree": 3, "disagree": 0}, "on_each_pair's_order": {"agree": 3, "disagree": 0}, "mean_difference": -24.9, "mean_absolute_difference_as_percent_of_the_mean_size": 85.6, "mean_absolute_difference_in_changes_between_members_as_percent_of_their_mean_size": 17.9}}}, {"quantity": "the tetragonal (P4₂/nmc) phase's energy over the polar phase's, in meV per formula unit", "methods_and_checks": ["DFT, from structures that the learned potential PET-MAD proposed. Each semilocal functional has its own relaxations, and any other method is a single point on those of r²SCAN+rVV10. The nearest checks against measurements follow, for r²SCAN+rVV10. The tetragonal phase's energy over the monoclinic's at 0 K, against the heats of that change in hot HfO2 and ZrO2: 28% too high on 2 values (mark 30%); the change is 98% off. This missed our marks. Whether the dopants with which one lab found a high remanent polarisation (Y, La, Sr, Ba, Nd, Sm and Er) favour polar over monoclinic HfO2, at 6.25%, more than those with a low one (Al, Ga, In, Mg, Co and Ni): 42 of 42 pairs go the right way. This met our marks. The order within either group wasn't tested. Which way HfO2's phases move with more Y, Sr, Ba, Mg or Ce, against experiment: 5 of 6 go the right way. This met our marks. The wrong one is Mg's."], "members": [{"member": "n = 0 (Hf16Zr16O64)", "r²SCAN+rVV10": 53.9, "r²SCAN": 56.4, "PBEsol": 50.5, "LDA": 39.2, "HSE06": 54.2}, {"member": "n = 1 (Hf15Zr15SrWO64)", "note": "Its own record lists a doubt. In r²SCAN, the tetragonal phase distorted past our own limits for counting it as that phase.", "r²SCAN+rVV10": 30.8, "PBEsol": 29.9, "LDA": 21.4, "HSE06": 30.2}, {"member": "n = 2 (Hf14Zr14Sr2W2O64)", "note": "Its own record lists a doubt. The cell that is listed as tetragonal is so only on average. It has distorted with the cell's own period, and only 57% of the Hf and Zr that could have eight bonds keep them. An undistorted tetragonal phase would lie higher.", "r²SCAN+rVV10": -6.8, "r²SCAN": -9.9, "PBEsol": -3.6, "LDA": -7.1, "HSE06": -13.1}], "agreement": {"margin": 2.0, "all methods": {"on_each_member's_sign": {"agree": 3, "disagree": 0}, "on_each_pair's_order": {"agree": 3, "disagree": 0}}, "PBEsol against r²SCAN+rVV10": {"on_each_member's_sign": {"agree": 3, "disagree": 0}, "on_each_pair's_order": {"agree": 3, "disagree": 0}, "mean_difference": -0.367, "mean_absolute_difference_as_percent_of_the_mean_size": 8.2, "mean_absolute_difference_in_changes_between_members_as_percent_of_their_mean_size": 10.9}, "LDA against r²SCAN+rVV10": {"on_each_member's_sign": {"agree": 3, "disagree": 0}, "on_each_pair's_order": {"agree": 3, "disagree": 0}, "mean_difference": -8.13, "mean_absolute_difference_as_percent_of_the_mean_size": 26.7, "mean_absolute_difference_in_changes_between_members_as_percent_of_their_mean_size": 23.7}, "HSE06 against r²SCAN+rVV10": {"on_each_member's_sign": {"agree": 3, "disagree": 0}, "on_each_pair's_order": {"agree": 3, "disagree": 0}, "mean_difference": -2.2, "mean_absolute_difference_as_percent_of_the_mean_size": 7.9, "mean_absolute_difference_in_changes_between_members_as_percent_of_their_mean_size": 10.9}, "r²SCAN against r²SCAN+rVV10": {"on_each_member's_sign": {"agree": 2, "disagree": 0}, "on_each_pair's_order": {"agree": 1, "disagree": 0}, "mean_difference": -0.3, "mean_absolute_difference_as_percent_of_the_mean_size": 9.2, "mean_absolute_difference_in_changes_between_members_as_percent_of_their_mean_size": 9.2}}}, {"quantity": "the polar phase's gap, in eV", "methods_and_checks": ["DFT, from structures that the learned potential PET-MAD proposed. Each semilocal functional has its own relaxations, and any other method is a single point on those of r²SCAN+rVV10. The gap counts a defect's level. The nearest checks against measurements follow. The HSE06 gap, against a film of Hf0.5Zr0.5O2: 6% too high on 1 value (mark 10%). This met our marks."], "members": [{"member": "n = 0 (Hf16Zr16O64)", "r²SCAN+rVV10": 4.58, "r²SCAN": 4.58, "PBEsol": 4.03, "LDA": 4.05, "HSE06": 5.72}, {"member": "n = 1 (Hf15Zr15SrWO64)", "r²SCAN+rVV10": 2.85, "r²SCAN": 2.91, "PBEsol": 2.5, "LDA": 2.45, "HSE06": 3.9}, {"member": "n = 2 (Hf14Zr14Sr2W2O64)", "r²SCAN+rVV10": 2.95, "r²SCAN": 2.98, "PBEsol": 2.58, "LDA": 2.55, "HSE06": 4.0}], "agreement": {"margin": 0.03, "all methods": {"on_each_member's_sign": {"agree": 3, "disagree": 0}, "on_each_pair's_order": {"agree": 3, "disagree": 0}}, "r²SCAN against r²SCAN+rVV10": {"on_each_member's_sign": {"agree": 3, "disagree": 0}, "on_each_pair's_order": {"agree": 3, "disagree": 0}, "mean_difference": 0.03, "mean_absolute_difference_as_percent_of_the_mean_size": 0.9, "mean_absolute_difference_in_changes_between_members_as_percent_of_their_mean_size": 3.5}, "PBEsol against r²SCAN+rVV10": {"on_each_member's_sign": {"agree": 3, "disagree": 0}, "on_each_pair's_order": {"agree": 3, "disagree": 0}, "mean_difference": -0.423, "mean_absolute_difference_as_percent_of_the_mean_size": 12.2, "mean_absolute_difference_in_changes_between_members_as_percent_of_their_mean_size": 11.6}, "LDA against r²SCAN+rVV10": {"on_each_member's_sign": {"agree": 3, "disagree": 0}, "on_each_pair's_order": {"agree": 3, "disagree": 0}, "mean_difference": -0.443, "mean_absolute_difference_as_percent_of_the_mean_size": 12.8, "mean_absolute_difference_in_changes_between_members_as_percent_of_their_mean_size": 7.5}, "HSE06 against r²SCAN+rVV10": {"on_each_member's_sign": {"agree": 3, "disagree": 0}, "on_each_pair's_order": {"agree": 3, "disagree": 0}, "mean_difference": 1.08, "mean_absolute_difference_as_percent_of_the_mean_size": 31.2, "mean_absolute_difference_in_changes_between_members_as_percent_of_their_mean_size": 5.2}}}, {"quantity": "the barrier to uniform reversal by the tetragonal structure, in meV per formula unit", "methods_and_checks": ["DFT, from structures that the learned potential PET-MAD proposed. Each semilocal functional has its own relaxations, and any other method is a single point on those of r²SCAN+rVV10. A barrier is its top over the starting state, so it leaves out the larger climb from any lower structure on the way. Barriers have no measured values. The nearest checks against measurements follow, for r²SCAN+rVV10. The steepest slope of a uniform reversal's energy against its polarisation, on the route where it's least, against the coercive fields along c of (111) HfO2 films with Ce, Y or Zr: 7.7 times as large on 5 values (mark 50%). This missed our marks. Films switch by nuclei and moving walls."], "members": [{"member": "n = 0 (Hf16Zr16O64)", "r²SCAN+rVV10": 62.2, "r²SCAN": 61.1, "PBEsol": 59.2, "LDA": 56.9, "HSE06": 59.4}, {"member": "n = 1 (Hf15Zr15SrWO64)", "note": "Its own record lists a doubt. The free path reaches the same state as the route by the tetragonal structure over a lower top whose rows are also in step, so that band's barrier may be only an upper bound. The rest of the free path needn't be uniform, though.", "r²SCAN": 43.5, "PBEsol": 42.6, "LDA": 44.4, "HSE06": 37.3}, {"member": "n = 2 (Hf14Zr14Sr2W2O64)", "r²SCAN+rVV10": 23.7, "r²SCAN": 17.8, "PBEsol": 24.8, "LDA": 27.9, "HSE06": 17.4}]}, {"quantity": "the barrier to uniform reversal across the cation planes, in meV per formula unit", "methods_and_checks": ["DFT, from structures that the learned potential PET-MAD proposed. Each semilocal functional has its own relaxations, and any other method is a single point on those of r²SCAN+rVV10. A barrier is its top over the starting state, so it leaves out the larger climb from any lower structure on the way. Barriers have no measured values. The nearest checks against measurements follow, for r²SCAN+rVV10. The steepest slope of a uniform reversal's energy against its polarisation, on the route where it's least, against the coercive fields along c of (111) HfO2 films with Ce, Y or Zr: 7.7 times as large on 5 values (mark 50%). This missed our marks. Films switch by nuclei and moving walls."], "members": [{"member": "n = 0 (Hf16Zr16O64)", "r²SCAN+rVV10": 148.2, "r²SCAN": 161.8, "PBEsol": 152.4, "LDA": 148.3, "HSE06": 181.5}, {"member": "n = 1 (Hf15Zr15SrWO64)", "r²SCAN+rVV10": 141.6, "r²SCAN": 154.4, "PBEsol": 144.0, "LDA": 140.1, "HSE06": 172.9}, {"member": "n = 2 (Hf14Zr14Sr2W2O64)", "r²SCAN+rVV10": 126.9, "r²SCAN": 138.4, "PBEsol": 129.1, "LDA": 126.7, "HSE06": 156.3}], "agreement": {"margin": 2.0, "all methods": {"on_each_member's_sign": {"agree": 3, "disagree": 0}, "on_each_pair's_order": {"agree": 3, "disagree": 0}}, "r²SCAN against r²SCAN+rVV10": {"on_each_member's_sign": {"agree": 3, "disagree": 0}, "on_each_pair's_order": {"agree": 3, "disagree": 0}, "mean_difference": 12.6, "mean_absolute_difference_as_percent_of_the_mean_size": 9.1, "mean_absolute_difference_in_changes_between_members_as_percent_of_their_mean_size": 9.9}, "PBEsol against r²SCAN+rVV10": {"on_each_member's_sign": {"agree": 3, "disagree": 0}, "on_each_pair's_order": {"agree": 3, "disagree": 0}, "mean_difference": 2.93, "mean_absolute_difference_as_percent_of_the_mean_size": 2.1, "mean_absolute_difference_in_changes_between_members_as_percent_of_their_mean_size": 9.4}, "LDA against r²SCAN+rVV10": {"on_each_member's_sign": {"agree": 3, "disagree": 0}, "on_each_pair's_order": {"agree": 3, "disagree": 0}, "mean_difference": -0.533, "mean_absolute_difference_as_percent_of_the_mean_size": 0.4, "mean_absolute_difference_in_changes_between_members_as_percent_of_their_mean_size": 7.5}, "HSE06 against r²SCAN+rVV10": {"on_each_member's_sign": {"agree": 3, "disagree": 0}, "on_each_pair's_order": {"agree": 3, "disagree": 0}, "mean_difference": 31.3, "mean_absolute_difference_as_percent_of_the_mean_size": 22.6, "mean_absolute_difference_in_changes_between_members_as_percent_of_their_mean_size": 18.3}}}, {"quantity": "the barrier on the lowest free path found, in meV per formula unit", "methods_and_checks": ["DFT, from structures that the learned potential PET-MAD proposed. Each semilocal functional has its own relaxations, and any other method is a single point on those of r²SCAN+rVV10. A barrier is its top over the starting state, so it leaves out the larger climb from any lower structure on the way. On a free path the rows of atoms needn't reverse in step, so its barrier depends on the cell's size. The main method is r²SCAN+rVV10. The other methods have only the saddle that is highest in the main one. Barriers have no measured values. The nearest checks against measurements follow, for r²SCAN+rVV10. The steepest slope of a uniform reversal's energy against its polarisation, on the route where it's least, against the coercive fields along c of (111) HfO2 films with Ce, Y or Zr: 7.7 times as large on 5 values (mark 50%). This missed our marks. Films switch by nuclei and moving walls."], "members": [{"member": "n = 0 (Hf16Zr16O64)", "r²SCAN+rVV10": 56.8, "r²SCAN": 61.4, "PBEsol": 56.3, "LDA": 55.9}, {"member": "n = 1 (Hf15Zr15SrWO64)", "note": "Its rows are in step at its top. Its own record lists a doubt. In LDA no saddle was found near the free path's top, so it has no value there.", "r²SCAN+rVV10": 31.1, "r²SCAN": 32.1, "PBEsol": 30.5, "HSE06": 30.1}, {"member": "n = 2 (Hf14Zr14Sr2W2O64)", "note": "Its own record lists a doubt. On the free path HSE06 has only a point at the r²SCAN+rVV10 top, and is much lower there. Its own top may lie elsewhere on that path and be higher.", "r²SCAN+rVV10": 13.0, "r²SCAN": 6.0, "PBEsol": 14.4, "LDA": 18.5, "HSE06": 3.6}]}, {"quantity": "the polarisation that reverses by the tetragonal structure, in μC/cm²", "methods_and_checks": ["DFT, from structures that the learned potential PET-MAD proposed. Each semilocal functional has its own relaxations, and any other method is a single point on those of r²SCAN+rVV10. The nearest checks against measurements follow, for r²SCAN+rVV10. The polarisation by the tetragonal route, against spontaneous ones inferred from Y-doped HfO2 films: 12% off on 3 values (mark 20%). This met our marks. That polarisation, against √3 times the remanent one of (111) HfO2 films with Ce, Y or Zr: 2.1 times as large on 5 values (mark 20%); the changes are 46% off; 2 of 2 go the right way. This missed our marks. A remanent value counts only the part of a film that is polar and switches."], "members": [{"member": "n = 0 (Hf16Zr16O64)", "r²SCAN+rVV10": 53.8, "r²SCAN": 52.0, "PBEsol": 54.5, "LDA": 56.7}, {"member": "n = 1 (Hf15Zr15SrWO64)", "r²SCAN+rVV10": 52.6, "r²SCAN": 49.9, "PBEsol": 53.1, "LDA": 55.8}, {"member": "n = 2 (Hf14Zr14Sr2W2O64)", "r²SCAN+rVV10": 51.0, "r²SCAN": 47.9, "PBEsol": 51.5, "LDA": 54.1}], "agreement": {"margin": 0.3, "all methods": {"on_each_member's_sign": {"agree": 3, "disagree": 0}, "on_each_pair's_order": {"agree": 3, "disagree": 0}}, "r²SCAN against r²SCAN+rVV10": {"on_each_member's_sign": {"agree": 3, "disagree": 0}, "on_each_pair's_order": {"agree": 3, "disagree": 0}, "mean_difference": -2.53, "mean_absolute_difference_as_percent_of_the_mean_size": 4.8, "mean_absolute_difference_in_changes_between_members_as_percent_of_their_mean_size": 46.4}, "PBEsol against r²SCAN+rVV10": {"on_each_member's_sign": {"agree": 3, "disagree": 0}, "on_each_pair's_order": {"agree": 3, "disagree": 0}, "mean_difference": 0.567, "mean_absolute_difference_as_percent_of_the_mean_size": 1.1, "mean_absolute_difference_in_changes_between_members_as_percent_of_their_mean_size": 7.1}, "LDA against r²SCAN+rVV10": {"on_each_member's_sign": {"agree": 3, "disagree": 0}, "on_each_pair's_order": {"agree": 3, "disagree": 0}, "mean_difference": 3.07, "mean_absolute_difference_as_percent_of_the_mean_size": 5.8, "mean_absolute_difference_in_changes_between_members_as_percent_of_their_mean_size": 10.7}}}, {"quantity": "the polarisation that reverses across the cation planes, in μC/cm²", "methods_and_checks": ["DFT, from structures that the learned potential PET-MAD proposed. Each semilocal functional has its own relaxations, and any other method is a single point on those of r²SCAN+rVV10. The nearest checks against measurements follow, for r²SCAN+rVV10. The polarisation by the tetragonal route, against spontaneous ones inferred from Y-doped HfO2 films: 12% off on 3 values (mark 20%). This met our marks. That polarisation, against √3 times the remanent one of (111) HfO2 films with Ce, Y or Zr: 2.1 times as large on 5 values (mark 20%); the changes are 46% off; 2 of 2 go the right way. This missed our marks. A remanent value counts only the part of a film that is polar and switches."], "members": [{"member": "n = 0 (Hf16Zr16O64)", "r²SCAN+rVV10": 67.3, "r²SCAN": 68.5, "PBEsol": 67.0, "LDA": 66.7}, {"member": "n = 1 (Hf15Zr15SrWO64)", "r²SCAN+rVV10": 67.7, "r²SCAN": 69.7, "PBEsol": 67.6, "LDA": 67.0}, {"member": "n = 2 (Hf14Zr14Sr2W2O64)", "r²SCAN+rVV10": 68.1, "r²SCAN": 70.2, "PBEsol": 68.1, "LDA": 67.5}], "agreement": {"margin": 0.3, "all methods": {"on_each_member's_sign": {"agree": 3, "disagree": 0}, "on_each_pair's_order": {"agree": 2, "disagree": 0, "too_close_to_tell": 1}}, "r²SCAN against r²SCAN+rVV10": {"on_each_member's_sign": {"agree": 3, "disagree": 0}, "on_each_pair's_order": {"agree": 3, "disagree": 0}, "mean_difference": 1.77, "mean_absolute_difference_as_percent_of_the_mean_size": 2.6, "mean_absolute_difference_in_changes_between_members_as_percent_of_their_mean_size": 112.5}, "PBEsol against r²SCAN+rVV10": {"on_each_member's_sign": {"agree": 3, "disagree": 0}, "on_each_pair's_order": {"agree": 3, "disagree": 0}, "mean_difference": -0.133, "mean_absolute_difference_as_percent_of_the_mean_size": 0.2, "mean_absolute_difference_in_changes_between_members_as_percent_of_their_mean_size": 37.5}, "LDA against r²SCAN+rVV10": {"on_each_member's_sign": {"agree": 3, "disagree": 0}, "on_each_pair's_order": {"agree": 2, "disagree": 0, "too_close_to_tell": 1}, "mean_difference": -0.633, "mean_absolute_difference_as_percent_of_the_mean_size": 0.9, "mean_absolute_difference_in_changes_between_members_as_percent_of_their_mean_size": 12.5}}}]}